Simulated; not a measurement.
{"material": "amorphous SiO₂/largely crystalline HfO₂ with an oxide layer of 50% Nb and 50% Tl", "family": "dipole layers between amorphous silica and largely crystalline hafnia", "design": {"dopant": "Nb", "codopant": "Tl", "share": 50}, "added_cations_1e14_per_cm2": {"Nb": 3.63, "Tl": 3.63}, "method": "Learned potentials made this structure. NEP89 quenched the two films, and PET-MAD relaxed them, and then, with every mass set to 25 u, melted the middle of the stack at 5000 K, held it at 3200 K for 4.5 ps, cooled it to 1400 K in 9 ps and then to 100 K, and relaxed it. r²SCAN at 500 eV (PAW, Γ point, dipole correction) then relaxed it for up to 12 steps, towards 0.12 eV/Å. Atoms tagged 0 stayed where the potentials put them, and those tagged 2 moved as one body. The undoped stacks' and crystalline oxides' values were calculated beforehand in the DFT code, with the same PAW files. A threshold shift is the vacuum step of a blank, which is the same stack with a layer of HfO₂, less this stack's.", "check_against_measurements": "This method missed its check: for six elements, differences between mean shifts were 0.32 V off, where 0.25 was allowed and predicting no change gives 0.44. That supports a large change's direction, and not its size. The other quantities are unchecked. No measured shift was compared for Nb. No measured shift was compared for Tl.", "limits": "There is no silicon channel, gate metal or fixed charge, and the layer was put at the interface by hand. The potentials have no explicit long-range electrostatics. PET-MAD's energies favour large dipoles more than r²SCAN's do, so it probably exaggerates differences between layers. The slab's free faces can set its gap. The melt's height is fixed by an assumed volume for each oxide, which the added thickness mostly repeats.", "note": "This is one small glass. Its step scatters from glass to glass by 0.6 to 1.2 V, depending on the layer, so only the mean of many is a prediction. A state's shares are as the DFT code divides it among the atoms, and another division would give other shares.", "zero_of_the_shifts": "The blank only adds HfO₂ to HfO₂, which should shift nothing, yet its vacuum step lies 0.26 ± 0.05 V from that of the stack with no layer, for an unknown cause. So the zero of these shifts is unsure by about that much, and those from the blank were mostly more negative than the measured ones.", "threshold_shift_of_all_cells_V": {"mean": -0.577, "standard_error": 0.077, "cells": 125, "mean_from_the_stack_with_no_layer": -0.313}, "r2SCAN": {"vacuum_step_hafnia_less_silica_eV": -0.972, "slab_gap_eV": 3.217, "highest_filled_state_shares": {"O": 0.66, "Si": 0.03, "Hf": 0.01, "Nb": 0.01, "Tl": 0.3}, "lowest_empty_state_shares": {"O": 0.33, "Si": 0.0, "Hf": 0.13, "Nb": 0.54, "Tl": 0.0}, "threshold_shift_V": -0.703, "largest_force_left_eV_per_angstrom": 0.107, "dopants": {"Nb": {"effective_coordination_number": 5.21, "oxygen_bond_angstrom": 1.964, "share_of_its_oxygens_on_Si": 0.14, "share_of_its_oxygens_on_Hf": 0.82}, "Tl": {"effective_coordination_number": 4.84, "oxygen_bond_angstrom": 2.808, "share_of_its_oxygens_on_Si": 0.62, "share_of_its_oxygens_on_Hf": 0.62}}, "Si_O_Si_bridges": 41, "oxygens_on_one_Si": 13, "O_O_bonds": 0}, "structure_from_the_learned_potentials": {"cell_angstrom": [10.5, 10.5, 30.0], "elements": "O O O Si O O O Si Si Si O O O O Si O O O O O O O O O O Si Si O O O Si Si O Si O O Si O O O Si Si Si O Si O O Si O O O O O O O O Si O Si O O Si Si O Si O Si Si O Si O O O Hf O O Hf O O Hf O O O Hf O O Hf Hf Hf O O Hf Hf O O O Hf Hf O O O O O O O Hf O Hf Hf Hf O O O O O O O Hf O O Hf O O Hf O Hf O O O Hf Hf O Hf O O O O O O O O Hf Hf O Nb Tl O Tl O O O O O O O O O Nb Nb Nb O Tl Tl O", "tags": "10011101101011011000001010011010111000100000101001110010001011000011011122122111111212222111221121222212211112121222111122112111111121211222212111111111111111111111", "positions_angstrom": [[5.708, 1.036, 11.213], [8.244, 7.063, 5.4], [1.873, 1.411, 7.219], [2.078, 4.091, 14.279], [1.352, 2.647, 14.337], [2.208, 6.152, 10.394], [1.326, 9.439, 7.488], [7.184, 5.217, 11.339], [0.243, 2.971, 9.596], [7.905, 9.722, 8.695], [3.56, 4.091, 14.934], [9.821, 8.393, 6.678], [7.102, 9.674, 10.053], [9.136, 0.48, 14.288], [4.308, 3.884, 6.608], [4.192, 9.365, 16.446], [3.837, 4.198, 10.778], [9.495, 9.501, 9.025], [7.973, 9.884, 5.484], [5.726, 4.216, 5.885], [7.394, 2.097, 5.752], [3.8, 10.243, 7.713], [5.07, 2.674, 13.13], [7.485, 3.846, 7.801], [7.575, 5.718, 9.815], [7.238, 3.66, 6.188], [0.405, 1.994, 6.968], [0.527, 1.669, 10.649], [6.323, 6.465, 11.864], [1.698, 5.361, 7.955], [5.201, 7.426, 12.518], [2.68, 9.256, 8.336], [1.795, 3.444, 9.422], [1.275, 0.264, 10.883], [7.64, 2.051, 12.618], [7.784, 0.582, 7.814], [1.443, 4.853, 6.424], [3.001, 4.612, 5.914], [6.465, 3.768, 11.115], [8.394, 4.509, 5.41], [8.338, 4.94, 8.659], [3.43, 1.327, 7.608], [1.965, 6.646, 8.894], [0.536, 7.417, 8.951], [6.293, 10.024, 11.413], [4.382, 4.26, 8.212], [9.606, 4.155, 9.626], [0.031, 8.687, 8.081], [7.431, 8.528, 7.656], [2.166, 9.974, 9.784], [5.321, 7.788, 14.054], [7.271, 9.994, 12.728], [0.649, 3.451, 6.331], [0.347, 5.81, 5.621], [5.184, 8.845, 11.624], [4.195, 2.248, 6.521], [9.213, 5.822, 5.936], [9.158, 5.789, 7.563], [6.164, 2.429, 12.004], [9.852, 1.128, 6.088], [2.102, 4.66, 12.71], [7.664, 0.809, 13.682], [8.248, 0.815, 6.26], [3.086, 7.684, 8.275], [8.273, 8.459, 6.241], [10.147, 2.132, 8.364], [3.013, 5.371, 11.588], [3.456, 3.483, 9.387], [3.798, 1.894, 9.081], [2.474, 1.298, 16.72], [1.199, 10.124, 12.275], [3.834, 6.567, 12.271], [9.193, 1.088, 22.324], [5.27, 9.924, 23.025], [9.12, 3.944, 19.197], [3.996, 2.782, 24.223], [5.469, 6.245, 22.713], [4.42, 0.826, 19.164], [9.503, 8.045, 21.902], [9.939, 7.644, 19.758], [2.602, 8.103, 18.192], [1.459, 0.386, 15.784], [5.001, 7.753, 18.856], [2.889, 7.807, 23.969], [8.799, 4.888, 16.543], [1.101, 4.458, 22.53], [5.363, 2.712, 22.682], [7.823, 1.045, 23.861], [0.432, 6.454, 22.512], [6.246, 4.56, 19.327], [6.022, 9.484, 21.096], [6.224, 0.802, 20.042], [2.649, 4.461, 23.832], [3.45, 9.762, 24.418], [8.909, 3.826, 22.028], [0.932, 7.741, 15.513], [0.031, 2.656, 22.79], [2.496, 0.795, 20.094], [6.068, 8.193, 23.514], [6.918, 6.032, 24.21], [3.855, 4.365, 22.187], [6.383, 4.43, 22.306], [2.93, 2.832, 20.012], [8.783, 9.566, 23.823], [1.195, 8.402, 23.06], [5.242, 2.795, 15.166], [8.132, 6.754, 19.203], [1.203, 8.984, 17.0], [8.067, 5.007, 20.429], [8.044, 7.666, 23.384], [3.25, 9.418, 20.239], [9.192, 2.715, 24.342], [4.767, 6.126, 20.744], [1.518, 2.791, 24.395], [1.619, 6.216, 24.274], [1.173, 0.799, 22.854], [6.513, 4.561, 14.647], [6.8, 8.178, 19.755], [0.473, 9.981, 20.35], [9.488, 1.994, 17.114], [10.28, 9.895, 22.261], [3.923, 7.835, 22.311], [9.155, 3.216, 14.589], [1.358, 3.699, 18.879], [6.207, 0.102, 24.6], [3.213, 7.385, 20.071], [7.196, 6.901, 21.61], [0.608, 1.917, 19.776], [1.36, 7.157, 20.687], [9.618, 0.595, 19.01], [10.321, 1.724, 15.271], [8.573, 9.322, 19.738], [7.955, 4.358, 23.708], [10.119, 10.036, 17.509], [6.486, 0.983, 22.296], [9.86, 5.87, 20.799], [1.774, 2.648, 17.27], [6.717, 2.797, 24.191], [9.348, 6.091, 23.72], [3.873, 0.985, 22.347], [4.074, 6.073, 24.232], [8.062, 3.315, 17.609], [2.748, 1.181, 23.993], [7.826, 1.566, 19.162], [10.476, 6.119, 16.277], [4.294, 6.38, 15.983], [6.277, 3.08, 16.853], [3.605, 10.172, 13.898], [0.71, 5.124, 17.696], [10.419, 7.517, 17.802], [3.032, 5.134, 19.165], [2.394, 0.238, 18.043], [9.102, 6.527, 14.802], [8.378, 5.069, 12.43], [6.252, 9.806, 18.508], [3.882, 1.555, 16.053], [5.416, 2.604, 20.658], [4.508, 4.321, 20.102], [8.28, 4.828, 14.374], [4.28, 9.5, 18.221], [1.066, 5.126, 15.073], [10.28, 8.014, 12.962], [6.907, 8.848, 15.665], [6.534, 1.078, 14.8]]}, "structure_after_r2SCAN": {"cell_angstrom": [10.5, 10.5, 30.0], "elements": "O O O Si O O O Si Si Si O O O O Si O O O O O O O O O O Si Si O O O Si Si O Si O O Si O O O Si Si Si O Si O O Si O O O O O O O O Si O Si O O Si Si O Si O Si Si O Si O O O Hf O O Hf O O Hf O O O Hf O O Hf Hf Hf O O Hf Hf O O O Hf Hf O O O O O O O Hf O Hf Hf Hf O O O O O O O Hf O O Hf O O Hf O Hf O O O Hf Hf O Hf O O O O O O O O Hf Hf O Nb Tl O Tl O O O O O O O O O Nb Nb Nb O Tl Tl O", "tags": "10011101101011011000001010011010111000100000101001110010001011000011011122122111111212222111221121222212211112121222111122112111111121211222212111111111111111111111", "positions_angstrom": [[5.749, 1.09, 11.154], [8.244, 7.063, 5.4], [1.873, 1.411, 7.219], [2.14, 4.189, 14.25], [1.414, 2.751, 14.292], [2.22, 6.16, 10.384], [1.326, 9.439, 7.488], [7.211, 5.282, 11.302], [0.24, 2.978, 9.596], [7.905, 9.722, 8.695], [3.632, 4.199, 14.873], [9.821, 8.393, 6.678], [7.108, 9.676, 10.051], [9.2, 0.56, 14.209], [4.308, 3.884, 6.608], [4.207, 9.498, 16.363], [3.852, 4.21, 10.766], [9.495, 9.501, 9.025], [7.973, 9.884, 5.484], [5.726, 4.216, 5.885], [7.394, 2.097, 5.752], [3.8, 10.243, 7.713], [5.132, 2.728, 13.077], [7.485, 3.846, 7.801], [7.584, 5.772, 9.776], [7.238, 3.66, 6.188], [0.405, 1.994, 6.968], [0.537, 1.682, 10.648], [6.343, 6.52, 11.83], [1.698, 5.361, 7.955], [5.226, 7.478, 12.494], [2.68, 9.256, 8.336], [1.796, 3.449, 9.417], [1.333, 0.31, 10.899], [7.698, 2.1, 12.531], [7.784, 0.582, 7.814], [1.443, 4.853, 6.424], [3.001, 4.612, 5.914], [6.501, 3.828, 11.062], [8.394, 4.509, 5.41], [8.338, 4.94, 8.659], [3.43, 1.327, 7.608], [1.965, 6.646, 8.894], [0.536, 7.417, 8.951], [6.305, 10.072, 11.397], [4.382, 4.26, 8.212], [9.599, 4.158, 9.618], [0.031, 8.687, 8.081], [7.431, 8.528, 7.656], [2.168, 9.984, 9.783], [5.368, 7.831, 14.028], [7.273, 10.064, 12.713], [0.649, 3.451, 6.331], [0.347, 5.81, 5.621], [5.193, 8.899, 11.609], [4.195, 2.248, 6.521], [9.213, 5.822, 5.936], [9.158, 5.789, 7.563], [6.217, 2.482, 11.943], [9.852, 1.128, 6.088], [2.123, 4.73, 12.682], [7.724, 0.887, 13.624], [8.248, 0.815, 6.26], [3.086, 7.684, 8.275], [8.273, 8.459, 6.241], [10.147, 2.132, 8.364], [3.054, 5.405, 11.566], [3.456, 3.486, 9.385], [3.798, 1.894, 9.081], [2.544, 1.447, 16.634], [1.344, 10.227, 12.319], [3.865, 6.616, 12.23], [9.242, 1.292, 22.219], [5.319, 10.129, 22.919], [9.111, 4.128, 19.112], [4.045, 2.986, 24.117], [5.518, 6.449, 22.607], [4.478, 1.018, 19.064], [9.557, 8.245, 21.793], [10.005, 7.834, 19.65], [2.653, 8.283, 18.134], [1.536, 0.519, 15.707], [5.056, 7.96, 18.797], [2.938, 8.012, 23.863], [8.85, 5.03, 16.427], [1.15, 4.662, 22.424], [5.412, 2.916, 22.577], [7.872, 1.249, 23.755], [0.48, 6.658, 22.407], [6.286, 4.776, 19.216], [6.084, 9.693, 20.994], [6.281, 1.007, 19.933], [2.698, 4.665, 23.726], [3.499, 9.966, 24.312], [8.962, 4.032, 21.925], [1.045, 7.864, 15.418], [0.08, 2.86, 22.684], [2.559, 0.986, 20.014], [6.117, 8.397, 23.408], [6.967, 6.237, 24.104], [3.904, 4.569, 22.081], [6.432, 4.635, 22.2], [3.008, 3.011, 19.943], [8.832, 9.77, 23.717], [1.244, 8.607, 22.954], [5.325, 2.913, 15.108], [8.191, 6.962, 19.098], [1.299, 9.134, 16.895], [8.1, 5.223, 20.33], [8.093, 7.871, 23.278], [3.319, 9.621, 20.155], [9.241, 2.919, 24.236], [4.804, 6.314, 20.647], [1.567, 2.995, 24.289], [1.668, 6.42, 24.168], [1.222, 1.003, 22.748], [6.588, 4.681, 14.567], [6.868, 8.392, 19.656], [0.538, 10.18, 20.255], [9.578, 2.146, 17.037], [10.329, 10.099, 22.155], [3.972, 8.039, 22.205], [9.202, 3.311, 14.516], [1.45, 3.862, 18.781], [6.256, 0.306, 24.494], [3.271, 7.597, 19.999], [7.241, 7.112, 21.495], [0.665, 2.122, 19.683], [1.413, 7.355, 20.586], [9.689, 0.769, 18.899], [10.369, 1.824, 15.187], [8.642, 9.53, 19.648], [8.004, 4.563, 23.602], [10.212, 10.178, 17.428], [6.535, 1.188, 22.19], [9.909, 6.069, 20.686], [1.883, 2.816, 17.178], [6.766, 3.002, 24.085], [9.397, 6.295, 23.614], [3.922, 1.19, 22.241], [4.123, 6.277, 24.126], [8.13, 3.454, 17.528], [2.797, 1.385, 23.887], [7.89, 1.741, 19.04], [10.538, 6.265, 16.198], [4.427, 6.461, 15.972], [6.327, 3.226, 16.792], [3.725, 10.368, 13.826], [0.714, 5.263, 17.635], [10.499, 7.671, 17.689], [3.095, 5.301, 19.03], [2.453, 0.406, 17.965], [9.203, 6.656, 14.681], [8.43, 5.144, 12.357], [6.317, 10.004, 18.395], [3.964, 1.673, 15.975], [5.494, 2.805, 20.552], [4.559, 4.517, 19.99], [8.357, 4.945, 14.309], [4.341, 9.694, 18.132], [1.138, 5.24, 15.026], [10.738, 7.822, 12.886], [6.997, 8.951, 15.585], [6.624, 1.194, 14.764]]}, "run_times": ["melt and quench of 2 cells with the learned potential PET-MAD, 64 runs (164 atoms): 2,164 to 11,485 s each on 4 vCPUs (AMD EPYC, Intel Xeon).", "r²SCAN relaxation, 126 runs (164 atoms): 118 to 1,470 s each on 16 vCPUs (AMD EPYC, Intel Xeon).", "HSE06 single point, 4 runs (164 atoms): 446 to 1,003 s each on 16 vCPUs (AMD EPYC, Intel Xeon)."]}